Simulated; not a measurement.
{"formula": "Y2Ni3Sn5", "space_group": "Cmc2_1", "property": "electric field gradients and quadrupole couplings", "method": {"name": "r²SCAN", "program": "our DFT code", "known_error": "In our tests on 74 crystals, 83 quadrupole couplings of various elements lay typically 10% from the measured ones, and within 25% four times in five, though small ones can be far off."}, "notes": ["The gradients are for atoms at rest. Vzz is the tensor's principal value of largest size. A coupling is the size of eQVzz/h, for the isotope's tabulated quadrupole moment Q (Stone, IAEA, INDC(NDS)-0833, 2021). A site's number counts its element's sites in the structure's order.", "Spin–orbit coupling is left out, which can move the gradients at and beside Sn. In our tests it moved some heavy elements' by next to nothing, and Bi's in Bi₂Se₃ by over half."], "caution": "Some of these results are doubtful; see the notes after them.", "structure": {"cell": {"a": 4.322, "b": 25.907, "c": 7.15}, "sites": [["Y", "4a", 0, 0.0258, 0], ["Y", "4a", 0, 0.328, 0.0058], ["Ni", "4a", 0, 0.1055, 0.7432], ["Ni", "4a", 0, 0.2783, 0.5295], ["Ni", "4a", 0, 0.4502, 0.7778], ["Sn", "4a", 0, 0.0928, 0.3763], ["Sn", "4a", 0, 0.2021, 0.8111], ["Sn", "4a", 0, 0.2143, 0.232], ["Sn", "4a", 0, 0.3799, 0.499], ["Sn", "4a", 0, 0.452, 0.1633]], "relaxed_in": "r²SCAN", "starting_structure": "a calculated one from the Alexandria database"}, "values": {"sites": {"Y1": {"Vzz_1e21_V_per_m2": -2.11, "asymmetry": 0.55}, "Y2": {"Vzz_1e21_V_per_m2": 2.93, "asymmetry": 0.79}, "Ni1": {"Vzz_1e21_V_per_m2": 2.05, "asymmetry": 0.6, "Vzz_axis": "at 40° to its shortest bond (to Sn)", "isotope": "61Ni", "quadrupole_coupling_size_MHz": 8.04, "highest_NQR_line_MHz": 4.25}, "Ni2": {"Vzz_1e21_V_per_m2": 1.1, "asymmetry": 0.56, "Vzz_axis": "towards a neighbouring Sn", "isotope": "61Ni", "quadrupole_coupling_size_MHz": 4.32, "highest_NQR_line_MHz": 2.27}, "Ni3": {"Vzz_1e21_V_per_m2": 3.31, "asymmetry": 0.61, "Vzz_axis": "towards a neighbouring Sn", "isotope": "61Ni", "quadrupole_coupling_size_MHz": 13.0, "highest_NQR_line_MHz": 6.87}, "Sn1": {"Vzz_1e21_V_per_m2": 24.0, "asymmetry": 0.43}, "Sn2": {"Vzz_1e21_V_per_m2": 8.68, "asymmetry": 0.98}, "Sn3": {"Vzz_1e21_V_per_m2": 14.0, "asymmetry": 0.16}, "Sn4": {"Vzz_1e21_V_per_m2": 10.6, "asymmetry": 0.78}, "Sn5": {"Vzz_1e21_V_per_m2": 6.76, "asymmetry": 0.48}}}, "ground_state": {"method": "r²SCAN", "program": "our DFT code", "energy_above_hull_meV_per_atom": 41, "magnetic_order": "none"}, "notes_on_the_results": {"notes": ["By Löwdin's projections, Ni1's d orbitals hold 8.93 electrons, and dxy + dx²−y² − (dxz + dyz)/2 − dz² is +0.05, with z along the axis of Vzz; Ni2's d orbitals hold 8.95 electrons, and dxy + dx²−y² − (dxz + dyz)/2 − dz² is +0.01, with z along the axis of Vzz; Ni3's d orbitals hold 8.93 electrons, and dxy + dx²−y² − (dxz + dyz)/2 − dz² is +0.06, with z along the axis of Vzz. These counts move charge from anions to cations, so they compare only between sites with like neighbours, and to about 0.03 electron. A positive imbalance makes Vzz more positive, but uneven p orbitals, which aren't counted, often outweigh it.", "The gradient at Ni1, Ni2 and Ni3 is less sure than the known error says. In our repeats of gradients over 0.3 × 10²¹ V/m² that passed our other checks, our DFT code's and VASP's sizes differed by over a quarter at 17 of 48 sites of Ni and 12 of 44 of Ir, against 4% of all others.", "At Y1, Y2, Sn1, Sn2, Sn3, Sn4 and Sn5, a coarser mesh of k-points may change the gradient by up to a quarter, or by 0.04 × 10²¹ V/m² where it is small.", "Where the asymmetry is near 1, Vzz's sign and axis say little.", "The remaining notes are on the crystal's structure and ground state.", "Learned potentials relaxed some other structures of this formula and put them higher, and DFT didn't calculate them, so one may still be lower."]}, "run_times": {"this_property": ["Our DFT code, r²SCAN single point with electric field gradients, 2 runs (20 atoms): 36 s (288 k-points) and 58 s (560 k-points) on 16 vCPUs (AMD EPYC).", "Our DFT code, r²SCAN single point (20 atoms, 288 k-points): 54 s on 16 vCPUs (AMD EPYC).", "Together these used 39 vCPU-minutes."]}}